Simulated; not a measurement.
{"formula": "SrAgPb2Cl8", "space_group": "P2/m", "property": "plasma frequency and Fermi velocity", "method": {"name": "r²SCAN+rVV10", "program": "The DFT code and BoltzTraP2 26.3.1", "known_error": "In our tests on 28 metals, its plasma frequencies missed the measured ones by 13% in the median and were mostly too high, most of all in the magnets Fe and FeSn, at 1.7 and 2.6 times the measured."}, "notes": ["BoltzTraP2 interpolated the bands from 1266 irreducible k-points. The sums over the Fermi surface are at 300 K, without spin–orbit coupling. The plasma frequency is Drude's, unscreened. All electrons are taken to have one mean free path λ, which isn't calculated. Correlations that make electrons heavier are left out."], "caution": "Some of these results are doubtful; see the notes after them.", "structure": {"cell": {"a": 6.39, "b": 8.421, "c": 6.6, "beta": 92.58}, "sites": [["Ag", "1a", 0, 0, 0], ["Sr", "1b", 0, 0.5, 0], ["Pb", "2l", 0.5, 0.2394, 0.5], ["Cl", "2m", 0.2539, 0, 0.6516], ["Cl", "2n", 0.2512, 0.5, 0.6533], ["Cl", "4o", 0.234, 0.2204, 0.1442]], "relaxed_in": "r²SCAN+rVV10", "starting_structure": "a calculated one from the Alexandria database"}, "values": {"plasma_frequency_eV": 1.51, "rms_fermi_velocity_1e5_m_per_s": 3.44, "resistivity_times_mean_free_path_1e-16_ohm_m2": 75.3, "lowest_plasma_frequency_eV": 0.18, "highest_plasma_frequency_eV": 2.6, "resistivity_times_mean_free_path_along_best_axis_1e-16_ohm_m2": 25.6, "resistivity_times_mean_free_path_along_worst_axis_1e-16_ohm_m2": null}, "ground_state": {"method": "r²SCAN+rVV10", "program": "dft", "energy_above_hull_meV_per_atom": 87, "magnetic_order": "none"}, "notes_on_the_results": {"notes": ["The plasma frequency is 2.60 eV along [101], 0.22 at 2° from [10−1] and 0.18 along b, with a root mean square of 1.51. On their own k-mesh, these sums have 0.22 states per eV and atom at the Fermi level.", "The resistivity times λ is 25.6 × 10⁻¹⁶ Ω m² along [101], 2400 at 2° from [10−1] and 3000 along b, with a harmonic mean of 75.3. A product of over 999 isn't given as a value, since it is only rough, and the k-mesh's noise can make it far too low.", "A plasma frequency under 0.2 eV may be mostly the k-mesh's noise.", "Its free electrons move almost only along one direction. Such a metal often opens a gap by a Peierls distortion, which needs a larger cell or less symmetry than the relaxation allows.", "The remaining notes are on the crystal's structure and ground state.", "The ground state's Fermi level lies about 0.3 eV below a gap of about 3.5 eV, with 1 hole between them for every 12 atoms.", "In our runs, under 1% of the halogen-rich crystals that began from a measured structure were metals without moments. So the real crystal may distort, split its valences or take moments, and have a gap, though HSE06 seldom opened one in such a metal's own structure."]}, "run_times": {"this_property": ["r²SCAN+rVV10 single point with band energies, 7 runs (12 atoms, 144 k-points): from 13 s (bands at 73 k-points) to 75 s (bands at 1,266 k-points) on 16 vCPUs (Intel Xeon), summing to 4.1 min.", "BoltzTraP2, band interpolation and Boltzmann transport, 4 runs (12 atoms, 2 bands): from 2 s (73 irreducible k-points) to 6 s (1,266 irreducible k-points) on 4 vCPUs (Intel Xeon), summing to 12 s.", "Together these used 66 vCPU-minutes."]}}